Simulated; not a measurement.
{"title": "A matched pair for the selective deposition of Ru: Ru(tmm)(CO)₃, with BuNH₂ as the inhibitor, on Cu(111) and on SiOCH", "precursor": "Ru(tmm)(CO)₃ [tricarbonyl(trimethylenemethane)ruthenium]", "inhibitor": "BuNH₂ [butylamine]", "co-reactant": "H₂ [hydrogen]", "series": ["Selective deposition: Ru(tmm)(CO)₃ [tricarbonyl(trimethylenemethane)ruthenium], after each inhibitor, on two surfaces. The first is bare Cu(111), and the second is methylated amorphous SiO₂ (a model of SiOCH), with 2.8 Si–CH₃ and 1.4 OH per nm²"], "method": "Plane-wave PAW DFT, on periodic slabs. Learned potentials quenched any glass and proposed the poses and paths, and r²SCAN+rVV10 refined the lowest, so it gives the structures, bond lengths and charges. The other functionals' energies are single points on those structures, with hybrids only where the slab has a gap. A lower pose or path may exist, and only a few sorts of first reaction were searched. On a layer those were up to three sorts at what is left of the surface, and one attack on the inhibitor.", "known_errors": "Such calculations failed our test of whether they predict a measured selectivity. A kinetic rule, which we fixed beforehand, turned their energies into a call of growth on one surface, on the other, or with no selectivity. It was right for 22 of 50 published cases (44%), where always saying “no selectivity” is right for 25. Of the 25 selective cases it got 6 and had 3 backwards, and it called 9 of the other 25 selective. Where all the functionals agreed it was right for 19 of 38. On 24 further cases it got 11, as does that same guess. This tests the slabs, the energies and that rule together, and says nothing of any one energy's accuracy. The simpler comparisons of rates that are given here weren't tested themselves, and neither they nor the methods' agreement should be read as a forecast of whether or where a film grows. Each surface is one small, ideal patch, which is taken to stay as it is. A rate is that of the most reactive site that was found, however scarce, so a face with few such sites can seem as reactive as one with many. Steps, grain boundaries, dirt, later reactions, the precursor's decomposition in the gas and the growth of nuclei are left out, so a ratio of first steps' rates isn't a film's selectivity. This method's transition states missed our check against measurements: r²SCAN+rVV10 put 18 of 19, mostly of small molecules on silicon and metals, lower against the gas than experiments do, and was off by 0.38 eV on average (76% of their mean size, or 3.7 decades in a rate at 250 °C), and rev-vdW-DF2 by 0.30 eV (59%). A second check judged r²SCAN+rVV10's mean errors by pass marks that we fixed beforehand. Its measurements are mostly of small molecules, and its desorptions mostly of weakly bound ones, near 200 K. The 55 free-energy barriers to desorption from metals were 22% off, mostly too high, which passes, but is no better than guessing one value for all (rev-vdW-DF2 was 30% off, mostly too low, and misses). Without Au and Ag r²SCAN+rVV10's error is 32%, which would miss. The 31 on bare oxides and graphite were 18% off, which passes (rev-vdW-DF2 was 29% off, and misses). The 20 prefactors of desorption were 1.5 decades off, mostly too high, which only just passes, but is no better than guessing one value for all. The 16 free-energy barriers to a first reaction on metals were 26% off, mostly too low, which misses (rev-vdW-DF2 was 26% off, mostly too low, and misses). The 14 free-energy barriers to a layer's decomposition on metals were 51% off, mostly too high, which misses, and is no better than guessing one value for all (rev-vdW-DF2 was 50% off, and misses). The worst was four times too high, in a perfect layer that left its fragments no free site, and 3 more layers gave no value. The 10 chances that a precursor reacts at a collision were 4.2 decades off, too high in 8, which misses, and is no better than guessing one value for all (rev-vdW-DF2 was 4.0 decades off, too high in 8, and misses). About half of those references are our estimates from the dose that saturates a face, whereas the calculation is for its best site. The 12 chances that H₂ or CH₄ reacts at a collision with a metal were 1.6 decades off, too high in 12, which passes (rev-vdW-DF2 was 1.0 decades off, too high in 10, and passes). The 43 full layers' densities were 27% off, which misses. On metals the outcome was right for 42 of 43 molecules that react on heating, and 18 of 27 that leave whole, which misses. Another 5 of its slowest cases hadn't ended. No rate was checked for a precursor of Mo, Ru or Hf, on a native oxide, or for any precursor on a layer. The SiOCH slab may not be in its lowest form. ", "definitions": "Energies are electronic ones, in eV, with no zero-point term. A binding energy, a top and a reaction energy count from the surface and the molecule apart, and are negative where they lie lower. A reaction's top is its highest saddle, or what stands in for one, and its products may lie higher still. Its barrier is that top above the whole molecule's bound state, as it's given. No barrier was searched between that state and the gas or a path's start, so the desorption barrier is taken as the binding's size. A reaction's values are those of the site where its path was followed, and its product may lie lower at another. A table of the fastest reaction's rates takes each method's own fastest at each temperature. But on a layer each reaction's way in from the gas was followed too, and gives the top where it's the harder step. A layer's loss counts from the intact layer, with any co-reactant apart. It's that of one of the better-held molecules, so a weaker one may go sooner, and the last ones later. A method that has no value for it is given r²SCAN+rVV10's in the fates. Those and the uptakes are a freshly dosed layer's, before any co-reactant. A star marks what is bound to the surface, and ·H a molecule or ligand that has taken up a hydrogen.", "rates": {"about": "Rates are by transition-state theory, from each named method's energies on r²SCAN+rVV10's structures, with a value for each temperature. The spread is the range of the methods' logarithms. rev-vdW-DF2 and optB88-vdW are close kin, so their agreement shows little. Gases are ideal, with their translation, rigid rotation, symmetry number and spin. Calculated vibrations are r²SCAN+rVV10's harmonic ones, of the whole molecule and of the surface's light atoms that it engages. A small imaginary one counts as real, and any under 50 cm⁻¹ is raised to that. Estimated vibrations come from a rule of ours, which turns a gas's rigid motions into soft vibrations and is fitted to calculated ones, so their prefactors are only typical ones. On 919 calculated states, most of them outside that fit, it misses the free energy's thermal part by 12% on average (about 13-fold in a rate at 280 °C), and by far more with bulky ligands, so it's shifted to match a like calculated state where there is one. For a bulky precursor that is bonded or reacting on an insulator's layer, that shift instead comes from fits of ours to how tightly its structure is held, made on about 4,000 calculated states. With each face left out in turn, they miss those states' thermal part by 5% on average (about threefold in a rate at 250 °C). They're less sure in the most crowded states, and at a top that is no saddle. On a conductor's layer the same fits are used, and are less sure, since they were made on insulators. They're corrected there by half of their mean miss on the clean face, for that precursor or else for others. Every site is taken to cover 0.2 nm², to match the calculated one, to ignore its neighbours and to trap each molecule that strikes it while it's empty. Desorption follows from that by detailed balance. “At once” marks a constant over kT/h, about 10¹³ s⁻¹, where this theory fails and no spread is given. A reaction's rate is how fast an unreacted site is converted for good, if that were its only reaction. A product can fall back until its by-product leaves, or until a further step uses it up, which is assumed to take a second. Only the time that a site spends unreacted is counted, unless a reaction's note says otherwise, so a rate can exceed that step's. A layer's group that leaves as a molecule counts as lost only once it's in the gas. An H atom that splits off an arriving molecule on a metal is assumed not to return. The rate includes the wait for a molecule, so it can't exceed the collisions, and methods that all reach that limit may still differ on the barrier. Tunnelling, other conformers and a weakly bound molecule's free gliding are left out, so the spread isn't the whole error. These are single steps on an ideal face, and not rates of growth.", "celsius": [150, 250, 350], "pressures_Pa": {"precursor": 10, "inhibitor": 100, "co-reactant": 100}}, "surfaces": {"Cu(111)": {"is": "bare Cu(111)", "work_function_eV": {"r²SCAN+rVV10": 4.93}}, "SiOCH": {"is": "methylated amorphous SiO₂ (a model of SiOCH), with 2.8 Si–CH₃ and 1.4 OH per nm²", "note": "This is one patch of 1.5 nm² of one glass, whose sites differ from each other and from other patches'. It has strained small rings, and hollows about 5 Å deep. Its methyls are all on top, where a real low-k film also has them inside, and often pores.", "slab's_band_edges_from_the_vacuum_eV": {"r²SCAN+rVV10": {"highest_filled": -7.73, "lowest_empty": -1.43}, "HSE06-D3(BJ)": {"highest_filled": -8.57, "lowest_empty": -1.24}}}}, "precursor_on_the_clean_surfaces": {"Cu(111)": {"cell": "0.88 nm², 64 atoms before the gas, 4×4 k-points and 540 eV", "doubts": ["Some of these results are doubtful; see the notes after them."], "whole_molecule": {"held_by": "3 bonds between its C and the face's Cu and 3 bonds between its Ru and the face's Cu", "shortest_distances_Å": {"its C to the face's Cu": 1.97, "its Ru to the face's Cu": 2.8}, "its_most_stretched_bond": "Ru–C, by 7%", "bader_charge_of_the_bound_molecule_e": -0.49, "binding_energy_eV": {"r²SCAN+rVV10": -0.74, "rev-vdW-DF2": -0.19, "optB88-vdW": -0.2, "spread": "0.55 eV (74%)"}, "vibrations": "calculated", "desorption": {"log10_prefactor_per_second_at_250_C": 18.4, "log10_rate_constant_per_second": {"r²SCAN+rVV10": [10.4, 11.9, 12.9], "rev-vdW-DF2": ["at once", "at once", "at once"], "optB88-vdW": ["at once", "at once", "at once"]}}}, "fastest_reaction_by_r²SCAN+rVV10_at_250_C": {"equation": "Ru(tmm)(CO)₃ → Ru(tmm)(CO)₂* + CO*", "doubts": ["Its top is the highest structure on the lowest way through all that DFT's search calculated, and may be no true saddle.", "Some of these results are doubtful; see the notes after them."], "sort": "scission of its Ru–CO bond", "lengths_at_its_top_Å": {"Ru–C, parting": 2.1}, "bader_charge_of_the_gas's_atoms_at_its_end_e": -0.65, "reaction_energy_eV": {"r²SCAN+rVV10": -1.67, "rev-vdW-DF2": -1.08, "optB88-vdW": -1.12, "spread": "0.59 eV (35%)"}, "vibrations": "calculated", "log10_prefactor_per_second_at_250_C": 13.4, "notes_on_the_results": {"doubts": ["An approximate top stands in for its transition state, so its rate is rough. By r²SCAN+rVV10 at 250 °C its product mostly falls back, so its rate rests on the assumed further step, and would be higher if that is quicker, as when its parts move apart on the metal or one of them desorbs."]}}, "other_reactions": [{"equation": "Ru(tmm)(CO)₃ → Ru(CO)₃* + tmm*", "doubts": ["Some of these results are doubtful; see the notes after them."], "r²SCAN+rVV10": {"reaction_energy_eV": -1.66}, "notes_on_the_results": {"doubts": ["At 250 °C its product mostly falls back.", "One of its bonds parts where no saddle was located, so its saddle is that of another stage.", "Its saddle is very loose, or another motion's.", "On its path the molecule comes near its periodic image, so the values include that contact."]}}, {"equation": "Ru(tmm)(CO)₃ → C₇H₅O₃Ru* + H*, by C–H scission", "r²SCAN+rVV10": {"reaction_energy_eV": -0.54}}], "notes_on_the_results": {"doubts": ["The lowest pose, at -1.38 eV in r²SCAN+rVV10, has one of the molecule's own bonds open. It isn't taken as the bound molecule, as a reaction's path opens such a bond on its way. That can be easy, and a molecule that settles in that pose is held more firmly, and may face higher barriers, than is given."]}}, "SiOCH": {"cell": "1.45 nm², 109 atoms before the gas, 1×1 k-points and 540 eV", "whole_molecule": {"held_by": "1 hydrogen bond between its O and the face's H", "shortest_distances_Å": {"its O to the face's H": 2.1}, "bader_charge_of_the_bound_molecule_e": 0.0, "binding_energy_eV": {"r²SCAN+rVV10": -0.62, "rev-vdW-DF2": -0.55, "optB88-vdW": -0.78, "HSE06-D3(BJ)": -0.7, "ωB97M-V": -0.64, "spread": "0.23 eV (37%)"}, "vibrations": "calculated", "desorption": {"log10_prefactor_per_second_at_250_C": 17.4, "log10_rate_constant_per_second": {"r²SCAN+rVV10": [11.4, 12.6, "at once"], "rev-vdW-DF2": [12.3, "at once", "at once"], "optB88-vdW": [9.5, 11.0, 12.0], "HSE06-D3(BJ)": [10.5, 11.8, 12.7], "ωB97M-V": [11.2, 12.4, "at once"], "spread": [2.8, null, null]}}}, "fastest_reaction_by_r²SCAN+rVV10_at_250_C": {"equation": "O–H* + Ru(tmm)(CO)₃ → O–Ru(CO)₃(tmm·H)*", "doubts": ["Some of these results are doubtful; see the notes after them."], "sort": "addition of the face's O–H to its tmm ligand and its Ru", "lengths_at_its_top_Å": {"O–H, parting": 0.99, "H–C, forming": 1.87, "Ru–O, forming": 2.7}, "bader_charge_of_the_gas's_atoms_at_its_end_e": 0.73, "reaction_energy_eV": {"r²SCAN+rVV10": -0.94, "rev-vdW-DF2": -0.77, "optB88-vdW": -1.09, "HSE06-D3(BJ)": -0.95, "ωB97M-V": -1.05, "spread": "0.32 eV (34%)"}, "vibrations": "calculated", "log10_prefactor_per_second_at_250_C": 13.0, "notes_on_the_results": {"doubts": ["By r²SCAN+rVV10 at 250 °C its product mostly falls back, so its rate rests on the assumed further step, and would be higher if that is quicker.", "Its saddle is very loose, or another motion's.", "Its reaction energy is that of a lower form of the product, to which no way was calculated."]}}, "other_reactions": [{"equation": "Ru(tmm)(CO)₃ → Ru(tmm)(CO)₂* + CO", "r²SCAN+rVV10": {"reaction_energy_with_the_by_product_in_the_gas_eV": 1.17}}]}}, "inhibitor_on_the_clean_surfaces": {"Cu(111)": {"cell": "0.88 nm², 64 atoms before the gas, 4×4 k-points and 510 eV", "whole_molecule": {"held_by": "1 bond between its N and the face's Cu", "shortest_distances_Å": {"its N to the face's Cu": 2.1}, "bader_charge_of_the_bound_molecule_e": 0.06, "binding_energy_eV": {"r²SCAN+rVV10": -1.23, "rev-vdW-DF2": -1.0, "optB88-vdW": -1.09, "spread": "0.23 eV (19%)"}, "vibrations": "calculated", "desorption": {"log10_prefactor_per_second_at_250_C": 17.4, "log10_rate_constant_per_second": {"r²SCAN+rVV10": [3.8, 6.5, 8.2], "rev-vdW-DF2": [6.6, 8.7, 10.1], "optB88-vdW": [5.5, 7.8, 9.3], "spread": [2.8, 2.2, 1.9]}}}, "fastest_reaction_by_r²SCAN+rVV10_at_250_C": {"equation": "BuNH₂ → C₄H₁₀N* + H*, by C–H scission", "doubts": ["Some of these results are doubtful; see the notes after them."], "sort": "scission of one of its C–H bonds", "lengths_at_its_top_Å": {"C–H, parting": 2.03}, "bader_charge_of_the_gas's_atoms_at_its_end_e": -0.55, "vibrations": "calculated", "log10_prefactor_per_second_at_250_C": 13.5, "notes_on_the_results": {"doubts": ["By r²SCAN+rVV10 at 250 °C its H could return within a second, so its rate holds only if that H is carried off.", "Its reaction energy is that of a lower form of the product, to which no way was calculated."]}}, "other_reactions": [{"equation": "BuNH₂ → C₄H₁₀N* + H*, by N–H scission", "doubts": ["Some of these results are doubtful; see the notes after them."], "notes_on_the_results": {"doubts": ["Its reaction energy is that of a lower form of the product, to which no way was calculated."]}}]}, "SiOCH": {"cell": "1.45 nm², 109 atoms before the gas, 1×1 k-points and 540 eV", "whole_molecule": {"held_by": "1 hydrogen bond between its N and the face's H and 1 hydrogen bond between its H and the face's O", "shortest_distances_Å": {"its N to the face's H": 1.64, "its H to the face's O": 2.2}, "bader_charge_of_the_bound_molecule_e": 0.09, "binding_energy_eV": {"r²SCAN+rVV10": -1.05, "rev-vdW-DF2": -1.03, "optB88-vdW": -1.24, "HSE06-D3(BJ)": -1.12, "ωB97M-V": -1.04, "spread": "0.21 eV (20%)"}, "vibrations": "calculated", "desorption": {"log10_prefactor_per_second_at_250_C": 17.9, "log10_rate_constant_per_second": {"r²SCAN+rVV10": [6.6, 8.8, 10.3], "rev-vdW-DF2": [6.8, 8.9, 10.4], "optB88-vdW": [4.3, 6.9, 8.7], "HSE06-D3(BJ)": [5.7, 8.1, 9.6], "ωB97M-V": [6.7, 8.9, 10.3], "spread": [2.5, 2.0, 1.7]}}}, "fastest_reaction_by_r²SCAN+rVV10_at_250_C": {"equation": "OH* + BuNH₂ → C₄H₁₀N* + H₂O", "sort": "condensation of its N–H with the face's O–H group", "lengths_at_its_top_Å": {"N–H, parting": 1.32, "Si–O, parting": 1.98, "H–O, forming": 1.19, "Si–N, forming": 1.83}, "desorption_barrier_of_the_by_product_eV": {"rev-vdW-DF2": 0.4, "optB88-vdW": 0.44, "HSE06-D3(BJ)": 0.41, "ωB97M-V": 0.39}, "vibrations": "calculated", "log10_prefactor_per_second_at_250_C": 12.5}, "other_reactions": [{"equation": "BuNH₂ → C₄H₁₀N* + H*, by N–H scission, opening one of the face's Si–O bonds", "notes_on_the_results": {"doubts": ["At 250 °C its product mostly falls back.", "A path with a saddle 0.22 eV lower was passed over, for its poorer product or its other stages."]}}]}}, "inhibitor_layers": {"Cu(111)": {"form": "a layer of C₄H₁₀N from BuNH₂, held by N–Cu bonds (BuNH₂ → C₄H₁₀N* + ½ H₂)", "molecules_in_the_cell": 9, "molecules_per_nm2": 6.1, "height_Å": 7.5, "bonds_to_the_face": {"N–Cu": {"for_each_molecule": 2.0, "mean_Å": 1.99}}, "share_of_the_face_hidden_from_above": 0.98, "widest_opening_from_above_Å": 0.4, "widest_opening_with_one_missing_Å": 3.3, "energy_of_adding_the_first_eV": {"r²SCAN+rVV10": -0.4, "rev-vdW-DF2": -0.15, "optB88-vdW": -0.24, "spread": "0.25 eV (62%)"}, "loss_by_heat": {"equation": "C₄H₁₀N* → C₄H₉N + H*", "reaction_energy_with_the_by_product_in_the_gas_eV": {"r²SCAN+rVV10": 1.55, "rev-vdW-DF2": 1.33, "optB88-vdW": 1.6, "spread": "0.27 eV (17%)"}, "vibrations": "calculated", "log10_rate_per_molecule_per_second": {"r²SCAN+rVV10": [1.4, 3.7, 5.2], "rev-vdW-DF2": [1.8, 4.0, 5.5], "optB88-vdW": [1.1, 3.5, 5.1], "spread": [0.7, 0.5, 0.4]}}, "loss_by_H₂": {"equation": "C₄H₁₀N* + H₂ → BuNH₂ + H*", "doubts": ["An estimate of a top's vibrations is raised by 0.07 eV at 500 K, which is the median excess of the calculated ones in like losses.", "Some of these results are doubtful; see the notes after them."], "reaction_energy_with_the_by_product_in_the_gas_eV": {"r²SCAN+rVV10": 0.27, "rev-vdW-DF2": 0.19, "optB88-vdW": 0.51, "spread": "0.32 eV (119%)"}, "the_same_with_the_product_settled_to_a_lower_form_which_the_rates_do_not_use_eV": {"r²SCAN+rVV10": 0.15, "rev-vdW-DF2": 0.11, "optB88-vdW": 0.43, "spread": "0.32 eV (213%)"}, "vibrations": "calculated and estimated", "log10_rate_per_molecule_per_second": {"r²SCAN+rVV10": [-5.7, -3.8, -2.5], "rev-vdW-DF2": [-6.1, -4.2, -2.8], "optB88-vdW": [-6.0, -4.1, -2.7], "spread": [0.4, 0.4, 0.3]}, "notes_on_the_results": {"doubts": ["A stretch of its way has no located saddle, and a higher one may lie there.", "Its top has no imaginary vibration among the atoms that were moved, so it's very flat, or needs more of the face to move.", "Its saddle is very loose, or another motion's.", "This is of H₂'s binding. No bound state of the whole molecule was found."]}}, "notes_on_the_results": {"doubts": ["At 200 °C, with the inhibitor at 100 Pa and what it gives off at 0.1 Pa, this layer's free energy is about 1.3 eV a cell above that of the clean face, by r²SCAN+rVV10 and a lone molecule's thermal terms. So it would fill only with more of the inhibitor, or less of that gas."]}}, "SiOCH": {"form": "a layer of C₄H₁₀N from BuNH₂, held by N–Si bonds, in place of some of the face's OH (BuNH₂ + OH* → C₄H₁₀N* + H₂O)", "doubts": ["Some of these results are doubtful; see the notes after them."], "molecules_in_the_cell": 1, "molecules_per_nm2": 0.7, "height_Å": 0.9, "bonds_to_the_face": {"N–Si": {"for_each_molecule": 1.0, "mean_Å": 1.68}}, "share_of_the_face_hidden_from_above": 0.22, "widest_opening_from_above_Å": 9.0, "face's_protons_left_in_the_cell": {"O–H": 1}, "energy_of_adding_the_first_eV": {"r²SCAN+rVV10": 0.1, "rev-vdW-DF2": 0.07, "optB88-vdW": -0.1, "HSE06-D3(BJ)": -0.03, "ωB97M-V": -0.01, "spread": "0.20 eV (200%)"}, "notes_on_the_results": {"doubts": ["By r²SCAN+rVV10 this form wouldn't be taken up in 100 s at 100 Pa and then stay for a second, between 100 and 300 °C, so the layer may not form.", "The layer that we call full hides 22% of the face, not counting the face's own groups, and has an opening 9.0 Å wide. Molecules in another form might fill that."]}}}, "precursor_on_a_full_layer": {"Cu(111)": {"note": "These take the layer as given, though r²SCAN+rVV10 doesn't show it to stay at 150 or 250 or 350 °C.", "cell": "1.48 nm², with 243 atoms in the slab and its layer, 2×2 k-points and a cutoff of 540 eV", "not_searched": ["No attack on the inhibitor was searched, since none of the usual sorts suits it and this precursor.", "The clean face's reaction Ru(tmm)(CO)₃ → C₇H₅O₃Ru* + H*, by C–H scission wasn't searched here."], "whole_molecule": {"held_by": "no bond or hydrogen bond, going by distances", "shortest_distances_Å": {"its O to an inhibitor's H": 2.73}, "height_of_its_Ru_above_the_undisturbed_layer's_highest_heavy_atom_Å": 4.0, "bader_charge_of_the_bound_molecule_e": -0.01, "binding_energy_eV": {"r²SCAN+rVV10": -0.32, "rev-vdW-DF2": -0.25, "optB88-vdW": -0.4, "spread": "0.15 eV (47%)"}, "vibrations": "estimated", "desorption": {"log10_rate_constant_per_second": {"r²SCAN+rVV10": ["at once", "at once", "at once"], "rev-vdW-DF2": ["at once", "at once", "at once"], "optB88-vdW": ["at once", "at once", "at once"]}}}}, "SiOCH": "It wasn't calculated, since this layer isn't shown to stay at any of these temperatures, by any of the methods."}, "precursor_on_a_layer_with_one_molecule_missing": {"Cu(111)": {"note": "These take the layer as given, though r²SCAN+rVV10 doesn't show it to stay at 150 or 250 or 350 °C.", "cell": "1.48 nm², with 228 atoms in the slab and its layer, 2×2 k-points and a cutoff of 540 eV", "not_searched": ["No attack on the inhibitor was searched, since none of the usual sorts suits it and this precursor.", "The clean face's reaction Ru(tmm)(CO)₃ → C₇H₅O₃Ru* + H*, by C–H scission wasn't searched here.", "The products of scission of its Ru–tmm bond didn't keep their bonds as DFT relaxed them."], "whole_molecule": {"held_by": "no bond or hydrogen bond, going by distances", "shortest_distances_Å": {"its O to an inhibitor's H": 2.66}, "height_of_its_Ru_above_the_undisturbed_layer's_highest_heavy_atom_Å": 2.0, "bader_charge_of_the_bound_molecule_e": -0.01, "binding_energy_eV": {"r²SCAN+rVV10": -0.53, "rev-vdW-DF2": -0.44, "optB88-vdW": -0.7, "spread": "0.26 eV (49%)"}, "vibrations": "estimated", "desorption": {"log10_rate_constant_per_second": {"r²SCAN+rVV10": [12.6, "at once", "at once"], "rev-vdW-DF2": ["at once", "at once", "at once"], "optB88-vdW": [10.5, 11.9, 12.8]}}}, "fastest_reaction_by_r²SCAN+rVV10_at_250_C": {"equation": "Ru(tmm)(CO)₃ → Ru(tmm)(CO)₂* + CO*", "doubts": ["Some of these results are doubtful; see the notes after them."], "sort": "scission of its Ru–CO bond", "lengths_at_its_top_Å": {"Ru–C, parting": 2.59}, "reaction_energy_eV": {"r²SCAN+rVV10": 1.92, "rev-vdW-DF2": 2.6, "optB88-vdW": 2.42, "spread": "0.68 eV (35%)"}, "vibrations": "estimated", "log10_prefactor_per_second_at_250_C": 9.4, "notes_on_the_results": {"doubts": ["By r²SCAN+rVV10 at 250 °C its product mostly falls back, so its rate rests on the assumed further step, and would be higher if that is quicker, as when its parts move apart on the metal or one of them desorbs.", "Its saddle wasn't followed down to the reactants and the products."]}}}, "SiOCH": "It wasn't calculated, since this layer isn't shown to stay at any of these temperatures, by any of the methods."}, "comparison": {"about": "These are calculated steps on ideal slabs, and no forecast of whether or where a film grows, even where the methods agree. A rule that we built on such steps called 22 of 50 published cases of selective deposition rightly (44%), where always saying “no selectivity” gets 25. What follows comes from the same states as the rates above. The precursor's uptake is how often an empty site gains it for at least a second. Where the bound molecule stays that long, every collision is assumed to count, less any that a calculated saddle before that state turns back. Otherwise it's the collisions times the chance of its likeliest reaction that leaves its central atom there. It has a range where a product can fall back or carry that atom off, or where the whole molecule, if it ignored its neighbours, would fill most sites but leaves within a second, as the further step that uses that state up takes a second or no time. Where r²SCAN+rVV10 has a by-product leave within that second, its calculated exit is the further step, and gives no range. By our own criterion the inhibitor stays where a lone molecule takes the layer's form within 100 s at 100 Pa, and then can't return to the gas within a second. A form that loses an H to a metal, or an acidic one to a bare metallic nitride's N or a metal's adsorbed O (whose hop to the metal is assumed), stays instead unless it's over 0.2 eV uphill in free energy, with that H adsorbed or gone as H₂ at 0.1 Pa, and always where we lack the H's energy. The layer is then taken to be complete, unless heat removes one of its molecules, or takes one over the top of a scission on a metal (other than a β hydrogen's), within a second, which may only thin it, and the precursor then has no rate. Nor has it where a form that wouldn't last crosses such a top, or loses one of two fragments other than H, sooner than it returns to the gas. Otherwise, where no form stays the surface is taken to be clean, though a few molecules may still break there, and where only another form does, whose layer wasn't calculated, the precursor has no rate. A layer is full by our own cut-off on what a further molecule gains, and a missing molecule's site is as it was before the inhibitor came. Further bonds, cross-links and reactions of a molecule's leftover ligands are left out, and only a few sorts of loss were searched. A form that has given off a by-product is assumed not to return, though on a hydroxylated oxide it might, by taking a neighbouring OH's proton.", "the_inhibitor's_fate": {"Cu(111)": {"r²SCAN+rVV10": ["reacts too slowly to stay", "thins or decomposes", "doesn't stay"], "rev-vdW-DF2": ["doesn't stay", "doesn't stay", "doesn't stay"], "optB88-vdW": ["reacts too slowly to stay", "doesn't stay", "doesn't stay"]}, "SiOCH": {"r²SCAN+rVV10": ["reacts too slowly to stay", "reacts too slowly to stay", "reacts too slowly to stay"], "rev-vdW-DF2": ["reacts too slowly to stay", "reacts too slowly to stay", "reacts too slowly to stay"], "optB88-vdW": ["reacts too slowly to stay", "reacts too slowly to stay", "reacts too slowly to stay"], "HSE06-D3(BJ)": ["reacts too slowly to stay", "reacts too slowly to stay", "reacts too slowly to stay"], "ωB97M-V": ["reacts too slowly to stay", "reacts too slowly to stay", "reacts too slowly to stay"]}}, "log10_of_the_precursor's_uptake_on_Cu(111)_over_that_on_SiOCH": {"without the inhibitor": {"r²SCAN+rVV10": [10.9, "8.8 to 10.2", "5.8 to 11.0"], "rev-vdW-DF2": [6.0, "2.7 to 7.3", "0.8 to 8.3"], "optB88-vdW": ["3.1 to 5.0", "0.7 to 5.3", "-1.4 to 6.6"], "spread": [7.8, 8.1, 7.2]}}, "at_250_C": {"the inhibitor": "By r²SCAN+rVV10, on Cu(111) the inhibitor thins or decomposes, and on SiOCH it reacts too slowly to stay. On Cu(111) the layer's form lasts only if the H that it loses is carried off. On Cu(111) heat removes a better-held molecule of the layer in about 10^-4 s (C₄H₁₀N* → C₄H₉N + H*, +1.6 eV). What that leaves can differ from the calculated gap. On SiOCH the inhibitor would react in about 10^5.0 s, so a longer dose or a slightly lower barrier would leave some of it. By rev-vdW-DF2 and optB88-vdW, on Cu(111) it doesn't stay.", "without the inhibitor": "By r²SCAN+rVV10, on Cu(111) the precursor is taken up by reacting (Ru(tmm)(CO)₃ → Ru(tmm)(CO)₂* + CO*), at very roughly 10^3 s⁻¹, or at about 10^4 s⁻¹ if the product of another path (Ru(tmm)(CO)₃ → Ru(CO)₃* + tmm*), which can fall back, is used up at once. On Cu(111) the top is approximate, so the rate is rough. On SiOCH the precursor is taken up by reacting (O–H* + Ru(tmm)(CO)₃ → O–Ru(CO)₃(tmm·H)*), at about 10^-6 s⁻¹. On SiOCH that reaction may have an easier way than the one that is given, so the rate may be too low. Its calculated uptake is at least tenfold faster on Cu(111) by r²SCAN+rVV10 and rev-vdW-DF2, but left undecided between the two by optB88-vdW."}}, "run_times": {"about": "Measured hours of all the calculations that this pair draws on, most of which other records share. A card is a GPU.", "programs": ["dft", "dft", "PET-MAD-S 1.6.0", "dft-python", "simple-dftd3 1.7"], "r²SCAN+rVV10": {"core_hours": 1887.26, "card_hours": 0.31}, "rev-vdW-DF2": {"core_hours": 216.89}, "optB88-vdW": {"core_hours": 278.21}, "HSE06-D3(BJ)": {"core_hours": 2.09, "card_hours": 0.1}, "ωB97M-V": {"core_hours": 4.96, "card_hours": 0.19}, "searches, and other runs": {"core_hours": 934.92, "card_hours": 0.25}}}